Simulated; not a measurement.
{"formula": "RbNa2CrF8", "space_group": "P-1", "property": "relaxed structure and formation energy", "method": {"name": "r²SCAN+U (U = 1 eV on Cr)", "program": "dft", "known_error": "On oxides and halides with a U in our tests, it missed measured formation enthalpies by 0.03 eV per atom and volumes by 1% on average. Its competing phases and elements may have used any of our builds. Put on one zero, their energies agreed within 0.13 meV per atom in nine of ten, but about one magnetic run in fifty ended in another state."}, "notes": ["The hull is built from a list of measured and predicted phases of these elements, in the same method. Most of those were relaxed by a learned potential and then loosely by DFT, which in a few left the potential's cell as it was.", "The energies of the metals with a U, and of O₂, F₂ and Cl₂, each have a shift that is fitted to measured formation enthalpies.", "In our tests on fluorides of Cr and Co, the method favoured the metal's higher valence by about 0.2 eV per metal atom, which bears on the energy above the hull.", "A label such as F1 counts that element's sites, in the structure's order.", "The formation energy is relative to bcc Rb, bcc Na, Cr's fitted energy and F₂'s fitted energy.", "Our list of phases has no other structure of this formula, so none was compared.", "In our tests on five chlorides and bromides, the gap in r²SCAN with a U was up to 1.5 eV too narrow. We have tested no fluoride, whose gap may be several eV too narrow.", "r²SCAN+U can choose the wrong magnetic order, or give one to a crystal that really has none."], "caution": "Some of these results are doubtful; see the notes after them.", "values": {"formation_energy_eV_per_atom": -2.687, "energy_above_hull_meV_per_atom": 46, "band_gap_eV": 1.21, "gap_is_direct": false, "least_direct_gap_eV": 1.22, "density_g_per_cm3": 3.3, "volume_Å3_per_atom": 14.08, "magnetic_order": "ferrimagnetic", "kind_of_order_is_decided_in_this_method": false, "net_moment_μB_per_formula_unit": 2.0, "dimensions_of_bonding": 3, "is_polar": false, "nearest_neighbours_Å": {"Cr–F": 1.81, "F–F": 1.97, "Na–F": 2.26, "Rb–F": 2.89}, "neighbours": {"Rb": "12 F at 2.89 to 3.17 Å [2 more F at 3.80 Å]", "Na": "9 F (7 at 2.26 to 2.61 and 2 at 3.03 to 3.08 Å) [1 more F at 3.47 Å]", "Cr": "6 F (4 at 1.81 and 2 at 1.86 Å) [CrF₆ octahedron]", "F1": "1 Cr at 1.86 Å, 2 Na at 2.31 and 2.37 Å and 1 Rb at 2.94 Å", "F2": "1 Cr at 1.81 Å, 2 Na at 2.32 and 2.61 Å and 1 Rb at 3.08 Å", "F3": "1 Cr at 1.81 Å, 2 Na at 2.42 and 3.03 Å and 2 Rb at 2.97 and 3.04 Å", "F4": "1 F at 1.97 Å, 2 Na at 2.26 and 2.36 Å and 2 Rb at 2.89 and 3.17 Å"}, "shortest_distances_of_other_pairs_Å": {"Na–Cr": 3.19, "Na–Na": 3.51, "Rb–Cr": 3.64, "Rb–Na": 3.71}, "lowest_mixture_of_other_formulas": [{"formula": "RbCrF6", "space_group": "R-3", "share_of_atoms": 0.667, "formation_energy_eV_per_atom": -2.619, "structure_is_from": "the Materials Project"}, {"formula": "NaF", "space_group": "Fm-3m", "share_of_atoms": 0.333, "formation_energy_eV_per_atom": -2.962, "structure_is_from": "the Materials Project"}], "energy_above_that_mixture_meV_per_atom": 46}, "structure": {"cell": {"a": 4.703, "b": 5.407, "c": 7.282, "alpha": 83.47, "beta": 111.6, "gamma": 100.84}, "sites": [["Rb", "1a", 0, 0, 0], ["Na", "2i", 0.3622, 0.5366, 0.6924], ["Cr", "1b", 0, 0, 0.5], ["F", "2i", 0.0944, 0.7449, 0.3916], ["F", "2i", 0.2376, 0.2425, 0.4031], ["F", "2i", 0.3276, 0.9687, 0.7259], ["F", "2i", 0.2958, 0.5199, 0.999]], "relaxed_in": "r²SCAN+U (U = 1 eV on Cr)", "before_relaxation": {"source": "a calculated one from the Alexandria database", "space_group": "P-1", "cell": {"a": 4.657, "b": 5.201, "c": 7.642, "alpha": 91.45, "beta": 96.27, "gamma": 91.05}, "sites": [["Rb", "1a", 0, 0, 0], ["Na", "2i", 0.4788, 0.4973, 0.7253], ["Cr", "1b", 0, 0, 0.5], ["F", "2i", 0.1916, 0.8184, 0.3403], ["F", "2i", 0.233, 0.2879, 0.4758], ["F", "2i", 0.2573, 0.8928, 0.6867], ["F", "2i", 0.2606, 0.4947, 0.9963]]}}, "notes_on_the_results": {"notes": ["A learned potential took the first steps in at least one of the crystal's relaxations, and DFT finished the one that gave this structure. No distortion of lower symmetry was looked for, except any that an order of spins or orbitals brings, so the crystal may be unstable against one.", "The crystal's relaxation moved far from the starting structure.", "Through its 9 F, Na shares faces with 1 Na and 2 Cr, edges with 2 Na, and corners with 4 Na and 1 Cr. Through its 6 F, Cr shares faces with 4 Na, and corners with 2 Na. That count leaves out Rb.", "The magnetic order is undecided, since the lowest states are too close to rank with confidence.", "The gap depends on the order: in r²SCAN+U, though on other k-points, another state, with opposed spins and no net moment, has a gap that is about 0.1 eV wider.", "Occupations of the d shells' natural orbitals, out of 1 for each spin, with U = 1 eV on Cr: Cr, majority 0.97 × 2, 0.36, 0.31, 0.28 and minority 0.29, 0.28, 0.19, 0.15 × 2.", "The electrons with a U may settle in several states, and this is the lowest that a search found in this cell.", "Both edges of the gap belong to the majority spin. Its gap is called direct or indirect in the zone of the magnetic cell, which is twice as large as the crystal's primitive cell and folds its bands."]}, "run_times": {"relaxation_and_ground_state": ["The learned potential PET-OMat, first guess at the structure, which DFT may not use (12 atoms): 12 s on 4 vCPUs (AMD EPYC).", "r²SCAN+U single point, 14 runs: from 19 s (12 atoms, 60 k-points, light settings) to 45 s (12 atoms, 60 k-points, spin-polarised) on 4 vCPUs (Intel Xeon), summing to 7.0 min.", "r²SCAN+U single point, 41 runs (spin-polarised): from 8 s (24 atoms, 20 k-points, light settings) to 75 s (24 atoms, 108 k-points) on 16 vCPUs (Intel Xeon), summing to 16 min.", "r²SCAN+U search for the lowest filling of the orbitals, 4 runs (spin-polarised, light settings): from 36 s (24 atoms, 8 k-points) to 4.9 min (12 atoms, 18 k-points) on 4 vCPUs (Intel Xeon), summing to 7.8 min.", "r²SCAN+U search for the lowest filling of the orbitals, 3 runs (spin-polarised, light settings): from 11 s (12 atoms, 18 k-points) to 24 s (24 atoms, 8 k-points) on 16 vCPUs (Intel Xeon), summing to 54 s.", "r²SCAN+U relaxation, 4 runs (12 atoms, spin-polarised): from 21 s (120 k-points, 2 steps) to 78 s (108 k-points, 18 steps) on 16 vCPUs (Intel Xeon), summing to 2.9 min.", "r²SCAN+U single point, 63 runs (spin-polarised): from 4 s (24 atoms, 18 k-points, light settings) to 2.5 min (24 atoms, 108 k-points) on 16 vCPUs (Intel Xeon), summing to 44 min.", "r²SCAN+U single point, 11 runs (24 atoms, spin-polarised): from 17 s (24 k-points, light settings) to 2.4 min (120 k-points) on 4 vCPUs (Intel Xeon), summing to 8.6 min.", "r²SCAN+U relaxation (24 atoms, 36 k-points, spin-polarised, 6 steps): 1.7 min on 16 vCPUs (Intel Xeon).", "r²SCAN+U relaxation (24 atoms, 36 k-points, spin-polarised, 2 steps): 40 s on 4 vCPUs (Intel Xeon).", "r²SCAN+U single point with band energies, 2 runs (24 atoms, 140 k-points, spin-polarised): 44 s (bands at 38 k-points) and 1.8 min (bands at 114 k-points) on 16 vCPUs (Intel Xeon).", "Together these used 20 vCPU-hours."]}}